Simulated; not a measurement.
{"material": "amorphous Zr₀.₈Zn₀.₂O₁.₈ on GaN", "family": "amorphous insulators on GaN and silicon carbide", "design": {"channel": "GaN", "host": "Zr", "guest": "Zn", "share": 0.2, "nitrogen": 0}, "what": "one periodic stack of amorphous Zr₀.₈Zn₀.₂O₁.₈ and GaN(0001), with two interfaces", "formula": "Ga120Zn8Zr32H18N120O81", "method": "Quenched from the melt with the learned potential PET-MAD, and partly relaxed in r²SCAN with the channel's inner planes held. The barriers use this stack's line-up, HSE06 edges for the channel, and dielectric-dependent PBE0 edges for the vibrating glass. The channel is two mirrored halves, whose backs are capped with hydrogen and face each other across a gap.", "check_against_measurements": {"summary": "Barriers for holes were compared with 18 photoemission values from three groups, mostly of simple oxides on GaN. A change of insulator within one group's values was 0.63 eV off, against 1.03 eV for predicting no change, but among the metal oxides alone it was hardly better than predicting no change. Barriers for electrons failed the same check (1.6 eV off, no better than no change), and oxynitrides, the interface's own dipole and the other properties are unchecked.", "properties": {"barrier for holes": {"bar": "missed, with an error in a change of 0.63 eV, where 0.5 was allowed and predicting no change gives 1.03", "least_change_taken_as_resolved": "0.65 eV"}}, "failed": {"barrier for electrons": "an error in a change of 1.63 eV, against a bar of 0.50 and 1.60 for predicting no change"}}, "known_limit": "Against 12 measured cases on GaN and SiC, ten of this method's conduction edges were within about 0.8 eV, as often high as low. MgO's was about 3 eV too low, and that of an oxide of Al and Ti 1.5 eV too high. So a change in the barrier for electrons between insulators was no better than predicting none.", "caveats": ["By our own rule, a cell is partly crystallised if its cations' strongest Bragg peak is over half a perfect crystal's. Glassy ones have 0.15 to 0.4 of it, and some lie between.", "The hybrid's gaps of these glasses can miss those of real films by about 2 eV either way. Silica's is 9.9 eV against a measured 8.9 (Afanas'ev and Stesmans, 2000), and MgO's barriers on GaN are 2.3 eV for holes and 0.1 for electrons, against a measured 1.2 and 2.8 (Supardan and colleagues, 2019)."], "against_photoemission": "This very pair wasn't compared. In the check's ZrO₂ on GaN, the insulator's conduction edge over the channel's valence edge is 0.32 eV below one group's measured value, and the barrier for holes is 0.75 eV above one group's measured value. This design may miss by another amount.", "quench_ps": 13.8, "partly_crystallised": false, "strongest_bragg_peak_of_the_cations": 0.452, "barriers_ev": {"electrons": 1.343, "holes": 0.924}, "r2scan_gap_at_one_k_point_ev": 2.43, "largest_force_left_ev_angstrom": 0.042, "structure_from_learned_potential": {"lattice_angstrom": [[9.567, 5.524, 0.0], [-9.567, 5.524, 0.0], [0.0, 0.0, 46.893]], "sites_fractional": [["Ga", 0.9959, 0.4963, 0.5982], ["Ga", 0.168, 0.8289, 0.5992], ["Ga", 0.9906, 0.9863, 0.5959], ["Ga", 0.1627, 0.3234, 0.5983], ["Ga", 0.3273, 0.6551, 0.5997], ["Ga", 0.3283, 0.1576, 0.599], ["Ga", 0.495, 0.494, 0.5977], ["Ga", 0.663, 0.8278, 0.5985], ["Ga", 0.496, 0.9955, 0.5952], ["Ga", 0.6609, 0.3256, 0.5966], ["Ga", 0.8264, 0.6584, 0.6001], ["Ga", 0.8316, 0.1638, 0.5975], ["N", 0.1646, 0.6611, 0.585], ["N", 0.3287, 0.9946, 0.5836], ["N", 0.1605, 0.1561, 0.5845], ["N", 0.3283, 0.4914, 0.5845], ["N", 0.4942, 0.8237, 0.5854], ["N", 0.493, 0.3257, 0.5847], ["N", 0.6628, 0.6619, 0.5849], ["N", 0.8278, 0.9948, 0.5841], ["N", 0.6651, 0.1625, 0.5832], ["N", 0.8289, 0.4955, 0.5847], ["N", 0.9963, 0.8206, 0.5852], ["N", 0.9997, 0.3308, 0.5851], ["Ga", 0.1668, 0.6662, 0.5434], ["Ga", 0.332, 0.9994, 0.5425], ["Ga", 0.1665, 0.1657, 0.543], ["Ga", 0.3327, 0.4992, 0.5431], ["Ga", 0.4991, 0.8311, 0.5433], ["Ga", 0.4987, 0.3321, 0.543], ["Ga", 0.6667, 0.6662, 0.5432], ["Ga", 0.8323, 0.9995, 0.5427], ["Ga", 0.667, 0.1666, 0.5422], ["Ga", 0.8332, 0.5002, 0.5431], ["Ga", 0.9998, 0.8306, 0.5432], ["Ga", 0.0004, 0.3334, 0.5432], ["N", 0.0, 0.5, 0.5293], ["N", 0.1667, 0.8333, 0.5293], ["N", 0.0, 0.0, 0.5293], ["N", 0.1667, 0.3333, 0.5293], ["N", 0.3333, 0.6667, 0.5293], ["N", 0.3333, 0.1667, 0.5293], ["N", 0.5, 0.5, 0.5293], ["N", 0.6667, 0.8333, 0.5293], ["N", 0.5, 0.0, 0.5293], ["N", 0.6667, 0.3333, 0.5293], ["N", 0.8333, 0.6667, 0.5293], ["N", 0.8333, 0.1667, 0.5293], ["Ga", 0.0, 0.5, 0.4876], ["Ga", 0.1667, 0.8333, 0.4876], ["Ga", 0.0, 0.0, 0.4876], ["Ga", 0.1667, 0.3333, 0.4876], ["Ga", 0.3333, 0.6667, 0.4876], ["Ga", 0.3333, 0.1667, 0.4876], ["Ga", 0.5, 0.5, 0.4876], ["Ga", 0.6667, 0.8333, 0.4876], ["Ga", 0.5, 0.0, 0.4876], ["Ga", 0.6667, 0.3333, 0.4876], ["Ga", 0.8333, 0.6667, 0.4876], ["Ga", 0.8333, 0.1667, 0.4876], ["N", 0.1667, 0.6667, 0.4739], ["N", 0.3333, 1.0, 0.4739], ["N", 0.1667, 0.1667, 0.4739], ["N", 0.3333, 0.5, 0.4739], ["N", 0.5, 0.8333, 0.4739], ["N", 0.5, 0.3333, 0.4739], ["N", 0.6667, 0.6667, 0.4739], ["N", 0.8333, 1.0, 0.4739], ["N", 0.6667, 0.1667, 0.4739], ["N", 0.8333, 0.5, 0.4739], ["N", 0.0, 0.8333, 0.4739], ["N", 1.0, 0.3333, 0.4739], ["Ga", 0.1667, 0.6667, 0.4322], ["Ga", 0.3333, 1.0, 0.4322], ["Ga", 0.1667, 0.1667, 0.4322], ["Ga", 0.3333, 0.5, 0.4322], ["Ga", 0.5, 0.8333, 0.4322], ["Ga", 0.5, 0.3333, 0.4322], ["Ga", 0.6667, 0.6667, 0.4322], ["Ga", 0.8333, 1.0, 0.4322], ["Ga", 0.6667, 0.1667, 0.4322], ["Ga", 0.8333, 0.5, 0.4322], ["Ga", 0.0, 0.8333, 0.4322], ["Ga", 1.0, 0.3333, 0.4322], ["N", 0.0, 0.5, 0.4185], ["N", 0.1667, 0.8333, 0.4185], ["N", 0.0, 0.0, 0.4185], ["N", 0.1667, 0.3333, 0.4185], ["N", 0.3333, 0.6667, 0.4185], ["N", 0.3333, 0.1667, 0.4185], ["N", 0.5, 0.5, 0.4185], ["N", 0.6667, 0.8333, 0.4185], ["N", 0.5, 0.0, 0.4185], ["N", 0.6667, 0.3333, 0.4185], ["N", 0.8333, 0.6667, 0.4185], ["N", 0.8333, 0.1667, 0.4185], ["Ga", 0.0, 0.5, 0.3768], ["Ga", 0.1667, 0.8333, 0.3768], ["Ga", 0.0, 0.0, 0.3768], ["Ga", 0.1667, 0.3333, 0.3768], ["Ga", 0.3333, 0.6667, 0.3768], ["Ga", 0.3333, 0.1667, 0.3768], ["Ga", 0.5, 0.5, 0.3768], ["Ga", 0.6667, 0.8333, 0.3768], ["Ga", 0.5, 0.0, 0.3768], ["Ga", 0.6667, 0.3333, 0.3768], ["Ga", 0.8333, 0.6667, 0.3768], ["Ga", 0.8333, 0.1667, 0.3768], ["N", 0.1667, 0.6667, 0.3631], ["N", 0.3333, 1.0, 0.3631], ["N", 0.1667, 0.1667, 0.3631], ["N", 0.3333, 0.5, 0.3631], ["N", 0.5, 0.8333, 0.3631], ["N", 0.5, 0.3333, 0.3631], ["N", 0.6667, 0.6667, 0.3631], ["N", 0.8333, 1.0, 0.3631], ["N", 0.6667, 0.1667, 0.3631], ["N", 0.8333, 0.5, 0.3631], ["N", 0.0, 0.8333, 0.3631], ["N", 1.0, 0.3333, 0.3631], ["H", 0.3333, 1.0, 0.3414], ["H", 0.1667, 0.1667, 0.3414], ["H", 0.3333, 0.5, 0.3414], ["H", 0.5, 0.8333, 0.3414], ["H", 0.6667, 0.6667, 0.3414], ["H", 0.6667, 0.1667, 0.3414], ["H", 0.8333, 0.5, 0.3414], ["H", 0.0, 0.8333, 0.3414], ["H", 1.0, 0.3333, 0.3414], ["Ga", 0.0032, 0.5053, 0.9986], ["Ga", 0.1736, 0.8437, 0.999], ["Ga", 0.0054, 0.0058, 0.0016], ["Ga", 0.1761, 0.3471, 0.9999], ["Ga", 0.3354, 0.6731, 0.9995], ["Ga", 0.3373, 0.1731, 0.0009], ["Ga", 0.5033, 0.5062, 0.9995], ["Ga", 0.6668, 0.8396, 0.0013], ["Ga", 0.5046, 0.009, 0.002], ["Ga", 0.6711, 0.3392, 0.0013], ["Ga", 0.8408, 0.6744, 0.9992], ["Ga", 0.8399, 0.1743, 0.9992], ["N", 0.1683, 0.673, 0.0126], ["N", 0.3362, 0.0067, 0.0144], ["N", 0.1708, 0.176, 0.0135], ["N", 0.34, 0.5099, 0.0139], ["N", 0.5011, 0.8379, 0.0144], ["N", 0.5041, 0.3394, 0.0142], ["N", 0.6722, 0.6729, 0.0128], ["N", 0.8362, 0.0059, 0.0136], ["N", 0.6748, 0.1744, 0.0141], ["N", 0.8381, 0.5074, 0.0133], ["N", 0.0056, 0.8393, 0.014], ["N", 0.0062, 0.3417, 0.0134], ["Ga", 0.1668, 0.6674, 0.0546], ["Ga", 0.333, 0.0003, 0.0556], ["Ga", 0.1676, 0.1684, 0.0553], ["Ga", 0.3344, 0.5014, 0.0553], ["Ga", 0.4997, 0.8332, 0.0556], ["Ga", 0.5005, 0.3341, 0.0555], ["Ga", 0.6676, 0.6671, 0.0549], ["Ga", 0.8336, 0.0011, 0.0553], ["Ga", 0.6683, 0.1678, 0.0556], ["Ga", 0.8346, 0.5014, 0.0551], ["Ga", 0.0009, 0.8336, 0.0554], ["Ga", 0.0009, 0.3347, 0.0549], ["N", 0.0, 0.5, 0.069], ["N", 0.1667, 0.8333, 0.069], ["N", 0.0, 0.0, 0.069], ["N", 0.1667, 0.3333, 0.069], ["N", 0.3333, 0.6667, 0.069], ["N", 0.3333, 0.1667, 0.069], ["N", 0.5, 0.5, 0.069], ["N", 0.6667, 0.8333, 0.069], ["N", 0.5, 0.0, 0.069], ["N", 0.6667, 0.3333, 0.069], ["N", 0.8333, 0.6667, 0.069], ["N", 0.8333, 0.1667, 0.069], ["Ga", 0.0, 0.5, 0.1108], ["Ga", 0.1667, 0.8333, 0.1108], ["Ga", 0.0, 0.0, 0.1108], ["Ga", 0.1667, 0.3333, 0.1108], ["Ga", 0.3333, 0.6667, 0.1108], ["Ga", 0.3333, 0.1667, 0.1108], ["Ga", 0.5, 0.5, 0.1108], ["Ga", 0.6667, 0.8333, 0.1108], ["Ga", 0.5, 0.0, 0.1108], ["Ga", 0.6667, 0.3333, 0.1108], ["Ga", 0.8333, 0.6667, 0.1108], ["Ga", 0.8333, 0.1667, 0.1108], ["N", 0.1667, 0.6667, 0.1244], ["N", 0.3333, 1.0, 0.1244], ["N", 0.1667, 0.1667, 0.1244], ["N", 0.3333, 0.5, 0.1244], ["N", 0.5, 0.8333, 0.1244], ["N", 0.5, 0.3333, 0.1244], ["N", 0.6667, 0.6667, 0.1244], ["N", 0.8333, 1.0, 0.1244], ["N", 0.6667, 0.1667, 0.1244], ["N", 0.8333, 0.5, 0.1244], ["N", 0.0, 0.8333, 0.1244], ["N", 1.0, 0.3333, 0.1244], ["Ga", 0.1667, 0.6667, 0.1662], ["Ga", 0.3333, 1.0, 0.1662], ["Ga", 0.1667, 0.1667, 0.1662], ["Ga", 0.3333, 0.5, 0.1662], ["Ga", 0.5, 0.8333, 0.1662], ["Ga", 0.5, 0.3333, 0.1662], ["Ga", 0.6667, 0.6667, 0.1662], ["Ga", 0.8333, 1.0, 0.1662], ["Ga", 0.6667, 0.1667, 0.1662], ["Ga", 0.8333, 0.5, 0.1662], ["Ga", 0.0, 0.8333, 0.1662], ["Ga", 1.0, 0.3333, 0.1662], ["N", 0.0, 0.5, 0.1798], ["N", 0.1667, 0.8333, 0.1798], ["N", 0.0, 0.0, 0.1798], ["N", 0.1667, 0.3333, 0.1798], ["N", 0.3333, 0.6667, 0.1798], ["N", 0.3333, 0.1667, 0.1798], ["N", 0.5, 0.5, 0.1798], ["N", 0.6667, 0.8333, 0.1798], ["N", 0.5, 0.0, 0.1798], ["N", 0.6667, 0.3333, 0.1798], ["N", 0.8333, 0.6667, 0.1798], ["N", 0.8333, 0.1667, 0.1798], ["Ga", 0.0, 0.5, 0.2215], ["Ga", 0.1667, 0.8333, 0.2215], ["Ga", 0.0, 0.0, 0.2215], ["Ga", 0.1667, 0.3333, 0.2215], ["Ga", 0.3333, 0.6667, 0.2215], ["Ga", 0.3333, 0.1667, 0.2215], ["Ga", 0.5, 0.5, 0.2215], ["Ga", 0.6667, 0.8333, 0.2215], ["Ga", 0.5, 0.0, 0.2215], ["Ga", 0.6667, 0.3333, 0.2215], ["Ga", 0.8333, 0.6667, 0.2215], ["Ga", 0.8333, 0.1667, 0.2215], ["N", 0.1667, 0.6667, 0.2352], ["N", 0.3333, 1.0, 0.2352], ["N", 0.1667, 0.1667, 0.2352], ["N", 0.3333, 0.5, 0.2352], ["N", 0.5, 0.8333, 0.2352], ["N", 0.5, 0.3333, 0.2352], ["N", 0.6667, 0.6667, 0.2352], ["N", 0.8333, 1.0, 0.2352], ["N", 0.6667, 0.1667, 0.2352], ["N", 0.8333, 0.5, 0.2352], ["N", 0.0, 0.8333, 0.2352], ["N", 1.0, 0.3333, 0.2352], ["H", 0.3333, 1.0, 0.2569], ["H", 0.1667, 0.1667, 0.2569], ["H", 0.3333, 0.5, 0.2569], ["H", 0.5, 0.8333, 0.2569], ["H", 0.6667, 0.6667, 0.2569], ["H", 0.6667, 0.1667, 0.2569], ["H", 0.8333, 0.5, 0.2569], ["H", 0.0, 0.8333, 0.2569], ["H", 1.0, 0.3333, 0.2569], ["O", 0.2008, 0.8245, 0.6382], ["O", 0.1494, 0.4783, 0.6843], ["O", 0.3805, 0.9315, 0.9105], ["O", 0.3946, 0.9951, 0.8551], ["O", 0.6629, 0.8457, 0.9608], ["O", 0.844, 0.6588, 0.803], ["Zn", 0.6683, 0.0086, 0.6509], ["O", 0.4554, 0.69, 0.9128], ["O", 0.9427, 0.1416, 0.8616], ["O", 0.4956, 0.4885, 0.9607], ["Zn", 0.5505, 0.339, 0.7684], ["O", 0.1723, 0.6444, 0.9098], ["Zr", 0.7412, 0.4577, 0.8788], ["O", 0.2488, 0.0083, 0.7404], ["O", 0.7355, 0.7743, 0.9027], ["Zr", 0.4156, 0.187, 0.8322], ["Zr", 0.3175, 0.457, 0.665], ["O", 0.5011, 0.0078, 0.6339], ["Zn", 0.8252, 0.3298, 0.9411], ["Zr", 0.9296, 0.3096, 0.8415], ["Zr", 0.521, 0.3489, 0.94], ["O", 0.518, 0.3761, 0.8071], ["O", 0.9513, 0.9902, 0.6867], ["O", 0.5544, 0.7172, 0.8055], ["O", 0.9372, 0.3976, 0.802], ["O", 0.9845, 0.5035, 0.638], ["O", 0.6564, 0.5644, 0.7608], ["O", 0.6796, 0.0152, 0.7381], ["O", 0.5105, 0.6936, 0.7423], ["Zr", 0.4872, 0.8137, 0.7072], ["O", 0.1732, 0.1548, 0.9121], ["O", 0.8845, 0.5899, 0.9052], ["O", 0.3035, 0.121, 0.6381], ["O", 0.4774, 0.9141, 0.7975], ["O", 0.3216, 0.8064, 0.6847], ["O", 0.418, 0.3499, 0.7423], ["Zr", 0.8221, 0.8477, 0.9403], ["Zr", 0.6324, 0.5861, 0.8099], ["Zr", 0.5496, 0.6171, 0.8857], ["O", 0.4712, 0.1555, 0.6991], ["O", 0.6401, 0.9981, 0.9078], ["O", 0.1949, 0.2611, 0.6925], ["Zn", 0.9034, 0.5194, 0.7085], ["O", 0.5081, 0.0079, 0.9637], ["Zr", 0.2311, 0.8014, 0.877], ["O", 0.3372, 0.6821, 0.9599], ["O", 0.5683, 0.0067, 0.6855], ["O", 0.6504, 0.5625, 0.8521], ["Zr", 0.5542, 0.1105, 0.8878], ["Zr", 0.6649, 0.1753, 0.7132], ["O", 0.7108, 0.6202, 0.6933], ["Zr", 0.5802, 0.8491, 0.7701], ["Zr", 0.5456, 0.5488, 0.7223], ["Zr", 0.6354, 0.4635, 0.6618], ["O", 0.2676, 0.2076, 0.8496], ["O", 0.014, 0.1694, 0.7394], ["Zr", 0.2558, 0.0314, 0.9283], ["O", 0.2047, 0.0136, 0.6853], ["Zn", 0.0933, 0.8621, 0.7138], ["O", 0.668, 0.0579, 0.8538], ["O", 0.1883, 0.3719, 0.9601], ["Zr", 0.3721, 0.9942, 0.665], ["Zr", 0.5057, 0.8658, 0.8375], ["O", 0.7794, 0.8886, 0.7685], ["Zr", 0.2567, 0.5293, 0.9254], ["Zr", 0.1499, 0.6469, 0.6625], ["Zr", 0.3081, 0.918, 0.7717], ["Zr", 0.0378, 0.1933, 0.939], ["Zr", 0.8558, 0.9814, 0.7279], ["O", 0.6257, 0.8003, 0.8586], ["O", 0.9905, 0.51, 0.9587], ["O", 0.0918, 0.7468, 0.8457], ["O", 0.8729, 0.2003, 0.9601], ["O", 0.8692, 0.7073, 0.9592], ["O", 0.2963, 0.6063, 0.6385], ["O", 0.3447, 0.179, 0.9615], ["O", 0.4858, 0.4846, 0.6375], ["O", 0.745, 0.3734, 0.6893], ["O", 0.6613, 0.3327, 0.6358], ["Zn", 0.8274, 0.3285, 0.6532], ["O", 0.0394, 0.6876, 0.6936], ["O", 0.6622, 0.267, 0.752], ["O", 0.1723, 0.293, 0.6375], ["O", 0.3425, 0.727, 0.8573], ["O", 0.8921, 0.0254, 0.9157], ["O", 0.4336, 0.6134, 0.6932], ["O", 0.5878, 0.2683, 0.8575], ["O", 0.674, 0.3448, 0.9617], ["O", 0.891, 0.4656, 0.8509], ["O", 0.7864, 0.6466, 0.6398], ["O", 0.6736, 0.8418, 0.6386], ["Zr", 0.1217, 0.1035, 0.6586], ["O", 0.0788, 0.342, 0.9091], ["Zr", 0.3219, 0.1884, 0.7152], ["Zr", 0.0286, 0.6811, 0.934], ["O", 0.1385, 0.7442, 0.7854], ["O", 0.1215, 0.3958, 0.8475], ["O", 0.3372, 0.4532, 0.8914], ["O", 0.1746, 0.8606, 0.9595], ["O", 0.5965, 0.4787, 0.9054], ["Zr", 0.0356, 0.3152, 0.7123], ["Zn", 0.8452, 0.346, 0.7675], ["Zn", 0.8381, 0.7421, 0.7651], ["O", 0.0026, 0.0102, 0.9621], ["O", 0.7296, 0.2946, 0.9039], ["O", 0.6913, 0.8513, 0.6978], ["O", 0.4385, 0.1829, 0.9102], ["O", 0.4607, 0.3924, 0.6882], ["O", 0.9692, 0.9518, 0.6349], ["Zr", 0.7699, 0.975, 0.8806], ["O", 0.4112, 0.8597, 0.7436], ["O", 0.9644, 0.4244, 0.735], ["Zr", 0.9984, 0.6223, 0.8147], ["O", 0.8284, 0.1707, 0.6367], ["Zr", 0.1688, 0.2739, 0.8753], ["Zr", 0.4917, 0.8647, 0.9377], ["Zr", 0.799, 0.8138, 0.6662], ["O", 0.9338, 0.8439, 0.733], ["O", 0.1144, 0.8597, 0.9054], ["O", 0.3677, 0.0879, 0.7954], ["O", 0.8498, 0.1977, 0.6963]]}, "structure_after_r2scan": {"lattice_angstrom": [[9.567, 5.524, 0.0], [-9.567, 5.524, 0.0], [0.0, 0.0, 46.893]], "sites_fractional": [["Ga", 0.9975, 0.4972, 0.5984], ["Ga", 0.1696, 0.8295, 0.5993], ["Ga", 0.9923, 0.9876, 0.5961], ["Ga", 0.1643, 0.3244, 0.5986], ["Ga", 0.3288, 0.6556, 0.5999], ["Ga", 0.3293, 0.1581, 0.599], ["Ga", 0.4964, 0.4945, 0.598], ["Ga", 0.6645, 0.8286, 0.5986], ["Ga", 0.4973, 0.9963, 0.5952], ["Ga", 0.6623, 0.3266, 0.5968], ["Ga", 0.8277, 0.6592, 0.6002], ["Ga", 0.833, 0.1648, 0.5974], ["N", 0.1663, 0.6618, 0.5851], ["N", 0.3297, 0.995, 0.5836], ["N", 0.1618, 0.1569, 0.5845], ["N", 0.3299, 0.492, 0.5846], ["N", 0.4956, 0.8244, 0.5855], ["N", 0.4943, 0.3266, 0.5848], ["N", 0.6641, 0.6624, 0.5851], ["N", 0.8292, 0.9955, 0.5841], ["N", 0.6662, 0.1635, 0.5832], ["N", 0.8304, 0.4965, 0.5848], ["N", 0.9978, 0.8217, 0.5854], ["N", 0.0014, 0.3318, 0.5851], ["Ga", 0.167, 0.6663, 0.5435], ["Ga", 0.3322, 0.9995, 0.5426], ["Ga", 0.1666, 0.1659, 0.5431], ["Ga", 0.3328, 0.4992, 0.5432], ["Ga", 0.4992, 0.8312, 0.5434], ["Ga", 0.4988, 0.3323, 0.5431], ["Ga", 0.6667, 0.6663, 0.5433], ["Ga", 0.8325, 0.9996, 0.5427], ["Ga", 0.6671, 0.1668, 0.5423], ["Ga", 0.8334, 0.5004, 0.5432], ["Ga", 0.9999, 0.8307, 0.5434], ["Ga", 0.0007, 0.3337, 0.5433], ["N", 0.0, 0.5, 0.5293], ["N", 0.1667, 0.8333, 0.5293], ["N", 0.0, 0.0, 0.5293], ["N", 0.1667, 0.3333, 0.5293], ["N", 0.3333, 0.6667, 0.5293], ["N", 0.3333, 0.1667, 0.5293], ["N", 0.5, 0.5, 0.5293], ["N", 0.6667, 0.8333, 0.5293], ["N", 0.5, 0.0, 0.5293], ["N", 0.6667, 0.3333, 0.5293], ["N", 0.8333, 0.6667, 0.5293], ["N", 0.8333, 0.1667, 0.5293], ["Ga", 0.0, 0.5, 0.4876], ["Ga", 0.1667, 0.8333, 0.4876], ["Ga", 0.0, 0.0, 0.4876], ["Ga", 0.1667, 0.3333, 0.4876], ["Ga", 0.3333, 0.6667, 0.4876], ["Ga", 0.3333, 0.1667, 0.4876], ["Ga", 0.5, 0.5, 0.4876], ["Ga", 0.6667, 0.8333, 0.4876], ["Ga", 0.5, 0.0, 0.4876], ["Ga", 0.6667, 0.3333, 0.4876], ["Ga", 0.8333, 0.6667, 0.4876], ["Ga", 0.8333, 0.1667, 0.4876], ["N", 0.1667, 0.6667, 0.4739], ["N", 0.3333, 1.0, 0.4739], ["N", 0.1667, 0.1667, 0.4739], ["N", 0.3333, 0.5, 0.4739], ["N", 0.5, 0.8333, 0.4739], ["N", 0.5, 0.3333, 0.4739], ["N", 0.6667, 0.6667, 0.4739], ["N", 0.8333, 1.0, 0.4739], ["N", 0.6667, 0.1667, 0.4739], ["N", 0.8333, 0.5, 0.4739], ["N", 0.0, 0.8333, 0.4739], ["N", 1.0, 0.3333, 0.4739], ["Ga", 0.1667, 0.6667, 0.4322], ["Ga", 0.3333, 1.0, 0.4322], ["Ga", 0.1667, 0.1667, 0.4322], ["Ga", 0.3333, 0.5, 0.4322], ["Ga", 0.5, 0.8333, 0.4322], ["Ga", 0.5, 0.3333, 0.4322], ["Ga", 0.6667, 0.6667, 0.4322], ["Ga", 0.8333, 1.0, 0.4322], ["Ga", 0.6667, 0.1667, 0.4322], ["Ga", 0.8333, 0.5, 0.4322], ["Ga", 0.0, 0.8333, 0.4322], ["Ga", 1.0, 0.3333, 0.4322], ["N", 0.0, 0.5, 0.4185], ["N", 0.1667, 0.8333, 0.4185], ["N", 0.0, 0.0, 0.4185], ["N", 0.1667, 0.3333, 0.4185], ["N", 0.3333, 0.6667, 0.4185], ["N", 0.3333, 0.1667, 0.4185], ["N", 0.5, 0.5, 0.4185], ["N", 0.6667, 0.8333, 0.4185], ["N", 0.5, 0.0, 0.4185], ["N", 0.6667, 0.3333, 0.4185], ["N", 0.8333, 0.6667, 0.4185], ["N", 0.8333, 0.1667, 0.4185], ["Ga", 0.0, 0.5, 0.3768], ["Ga", 0.1667, 0.8333, 0.3768], ["Ga", 0.0, 0.0, 0.3768], ["Ga", 0.1667, 0.3333, 0.3768], ["Ga", 0.3333, 0.6667, 0.3768], ["Ga", 0.3333, 0.1667, 0.3768], ["Ga", 0.5, 0.5, 0.3768], ["Ga", 0.6667, 0.8333, 0.3768], ["Ga", 0.5, 0.0, 0.3768], ["Ga", 0.6667, 0.3333, 0.3768], ["Ga", 0.8333, 0.6667, 0.3768], ["Ga", 0.8333, 0.1667, 0.3768], ["N", 0.1667, 0.6667, 0.3631], ["N", 0.3333, 1.0, 0.3631], ["N", 0.1667, 0.1667, 0.3631], ["N", 0.3333, 0.5, 0.3631], ["N", 0.5, 0.8333, 0.3631], ["N", 0.5, 0.3333, 0.3631], ["N", 0.6667, 0.6667, 0.3631], ["N", 0.8333, 1.0, 0.3631], ["N", 0.6667, 0.1667, 0.3631], ["N", 0.8333, 0.5, 0.3631], ["N", 0.0, 0.8333, 0.3631], ["N", 1.0, 0.3333, 0.3631], ["H", 0.3333, 1.0, 0.3414], ["H", 0.1667, 0.1667, 0.3414], ["H", 0.3333, 0.5, 0.3414], ["H", 0.5, 0.8333, 0.3414], ["H", 0.6667, 0.6667, 0.3414], ["H", 0.6667, 0.1667, 0.3414], ["H", 0.8333, 0.5, 0.3414], ["H", 0.0, 0.8333, 0.3414], ["H", 1.0, 0.3333, 0.3414], ["Ga", 0.0015, 0.5042, 0.9987], ["Ga", 0.1719, 0.8428, 0.9991], ["Ga", 0.0043, 0.0055, 0.0017], ["Ga", 0.1746, 0.3463, 0.9998], ["Ga", 0.3341, 0.672, 0.9996], ["Ga", 0.3357, 0.1721, 0.001], ["Ga", 0.5017, 0.5049, 0.9993], ["Ga", 0.6656, 0.8387, 0.0013], ["Ga", 0.5029, 0.0078, 0.0019], ["Ga", 0.6698, 0.3386, 0.0015], ["Ga", 0.8396, 0.6739, 0.9992], ["Ga", 0.8383, 0.1734, 0.9994], ["N", 0.1672, 0.6722, 0.0126], ["N", 0.335, 0.0059, 0.0145], ["N", 0.1698, 0.1757, 0.0136], ["N", 0.3388, 0.509, 0.0139], ["N", 0.5, 0.8371, 0.0143], ["N", 0.5028, 0.3386, 0.0142], ["N", 0.6708, 0.672, 0.0127], ["N", 0.835, 0.0052, 0.0137], ["N", 0.6732, 0.1734, 0.0141], ["N", 0.8371, 0.5071, 0.0133], ["N", 0.0043, 0.839, 0.0141], ["N", 0.0048, 0.3408, 0.0134], ["Ga", 0.1665, 0.6673, 0.0546], ["Ga", 0.3329, 0.0003, 0.0556], ["Ga", 0.1673, 0.1684, 0.0553], ["Ga", 0.3341, 0.5012, 0.0553], ["Ga", 0.4995, 0.8331, 0.0556], ["Ga", 0.5003, 0.3341, 0.0555], ["Ga", 0.6673, 0.6669, 0.0548], ["Ga", 0.8334, 0.001, 0.0553], ["Ga", 0.668, 0.1676, 0.0555], ["Ga", 0.8344, 0.5014, 0.0551], ["Ga", 0.0007, 0.8336, 0.0554], ["Ga", 0.0008, 0.3346, 0.055], ["N", 0.0, 0.5, 0.069], ["N", 0.1667, 0.8333, 0.069], ["N", 0.0, 0.0, 0.069], ["N", 0.1667, 0.3333, 0.069], ["N", 0.3333, 0.6667, 0.069], ["N", 0.3333, 0.1667, 0.069], ["N", 0.5, 0.5, 0.069], ["N", 0.6667, 0.8333, 0.069], ["N", 0.5, 0.0, 0.069], ["N", 0.6667, 0.3333, 0.069], ["N", 0.8333, 0.6667, 0.069], ["N", 0.8333, 0.1667, 0.069], ["Ga", 0.0, 0.5, 0.1108], ["Ga", 0.1667, 0.8333, 0.1108], ["Ga", 0.0, 0.0, 0.1108], ["Ga", 0.1667, 0.3333, 0.1108], ["Ga", 0.3333, 0.6667, 0.1108], ["Ga", 0.3333, 0.1667, 0.1108], ["Ga", 0.5, 0.5, 0.1108], ["Ga", 0.6667, 0.8333, 0.1108], ["Ga", 0.5, 0.0, 0.1108], ["Ga", 0.6667, 0.3333, 0.1108], ["Ga", 0.8333, 0.6667, 0.1108], ["Ga", 0.8333, 0.1667, 0.1108], ["N", 0.1667, 0.6667, 0.1244], ["N", 0.3333, 1.0, 0.1244], ["N", 0.1667, 0.1667, 0.1244], ["N", 0.3333, 0.5, 0.1244], ["N", 0.5, 0.8333, 0.1244], ["N", 0.5, 0.3333, 0.1244], ["N", 0.6667, 0.6667, 0.1244], ["N", 0.8333, 1.0, 0.1244], ["N", 0.6667, 0.1667, 0.1244], ["N", 0.8333, 0.5, 0.1244], ["N", 0.0, 0.8333, 0.1244], ["N", 1.0, 0.3333, 0.1244], ["Ga", 0.1667, 0.6667, 0.1662], ["Ga", 0.3333, 1.0, 0.1662], ["Ga", 0.1667, 0.1667, 0.1662], ["Ga", 0.3333, 0.5, 0.1662], ["Ga", 0.5, 0.8333, 0.1662], ["Ga", 0.5, 0.3333, 0.1662], ["Ga", 0.6667, 0.6667, 0.1662], ["Ga", 0.8333, 1.0, 0.1662], ["Ga", 0.6667, 0.1667, 0.1662], ["Ga", 0.8333, 0.5, 0.1662], ["Ga", 0.0, 0.8333, 0.1662], ["Ga", 1.0, 0.3333, 0.1662], ["N", 0.0, 0.5, 0.1798], ["N", 0.1667, 0.8333, 0.1798], ["N", 0.0, 0.0, 0.1798], ["N", 0.1667, 0.3333, 0.1798], ["N", 0.3333, 0.6667, 0.1798], ["N", 0.3333, 0.1667, 0.1798], ["N", 0.5, 0.5, 0.1798], ["N", 0.6667, 0.8333, 0.1798], ["N", 0.5, 0.0, 0.1798], ["N", 0.6667, 0.3333, 0.1798], ["N", 0.8333, 0.6667, 0.1798], ["N", 0.8333, 0.1667, 0.1798], ["Ga", 0.0, 0.5, 0.2215], ["Ga", 0.1667, 0.8333, 0.2215], ["Ga", 0.0, 0.0, 0.2215], ["Ga", 0.1667, 0.3333, 0.2215], ["Ga", 0.3333, 0.6667, 0.2215], ["Ga", 0.3333, 0.1667, 0.2215], ["Ga", 0.5, 0.5, 0.2215], ["Ga", 0.6667, 0.8333, 0.2215], ["Ga", 0.5, 0.0, 0.2215], ["Ga", 0.6667, 0.3333, 0.2215], ["Ga", 0.8333, 0.6667, 0.2215], ["Ga", 0.8333, 0.1667, 0.2215], ["N", 0.1667, 0.6667, 0.2352], ["N", 0.3333, 1.0, 0.2352], ["N", 0.1667, 0.1667, 0.2352], ["N", 0.3333, 0.5, 0.2352], ["N", 0.5, 0.8333, 0.2352], ["N", 0.5, 0.3333, 0.2352], ["N", 0.6667, 0.6667, 0.2352], ["N", 0.8333, 1.0, 0.2352], ["N", 0.6667, 0.1667, 0.2352], ["N", 0.8333, 0.5, 0.2352], ["N", 0.0, 0.8333, 0.2352], ["N", 1.0, 0.3333, 0.2352], ["H", 0.3333, 1.0, 0.2569], ["H", 0.1667, 0.1667, 0.2569], ["H", 0.3333, 0.5, 0.2569], ["H", 0.5, 0.8333, 0.2569], ["H", 0.6667, 0.6667, 0.2569], ["H", 0.6667, 0.1667, 0.2569], ["H", 0.8333, 0.5, 0.2569], ["H", 0.0, 0.8333, 0.2569], ["H", 1.0, 0.3333, 0.2569], ["O", 0.203, 0.825, 0.6383], ["O", 0.1562, 0.482, 0.6849], ["O", 0.3772, 0.9272, 0.9107], ["O", 0.3704, 0.0009, 0.8573], ["O", 0.6618, 0.8444, 0.9609], ["O", 0.8451, 0.659, 0.8034], ["Zn", 0.6718, 0.0103, 0.6508], ["O", 0.452, 0.6866, 0.9125], ["O", 0.9312, 0.1429, 0.8612], ["O", 0.4928, 0.4856, 0.9606], ["Zn", 0.5132, 0.2842, 0.7717], ["O", 0.1707, 0.6435, 0.9101], ["Zr", 0.74, 0.4532, 0.8783], ["O", 0.2585, 0.0149, 0.7406], ["O", 0.7322, 0.7712, 0.9035], ["Zr", 0.4102, 0.1809, 0.8337], ["Zr", 0.3231, 0.46, 0.6655], ["O", 0.504, 0.0094, 0.6338], ["Zn", 0.82, 0.3258, 0.9409], ["Zr", 0.9396, 0.3156, 0.8402], ["Zr", 0.5182, 0.3449, 0.9402], ["O", 0.5167, 0.3746, 0.8077], ["O", 0.9574, 0.99, 0.6871], ["O", 0.5517, 0.7159, 0.8054], ["O", 0.9435, 0.4079, 0.801], ["O", 0.9898, 0.5053, 0.6381], ["O", 0.6606, 0.577, 0.7619], ["O", 0.6808, 0.0142, 0.7374], ["O", 0.514, 0.6951, 0.7422], ["Zr", 0.4927, 0.8139, 0.7069], ["O", 0.1695, 0.1527, 0.9122], ["O", 0.882, 0.584, 0.9054], ["O", 0.3057, 0.1225, 0.6381], ["O", 0.4784, 0.9135, 0.7971], ["O", 0.3275, 0.8077, 0.6845], ["O", 0.4271, 0.3475, 0.7432], ["Zr", 0.8216, 0.8474, 0.9406], ["Zr", 0.6306, 0.5798, 0.8091], ["Zr", 0.5495, 0.6102, 0.8864], ["O", 0.4768, 0.1568, 0.6984], ["O", 0.6385, 0.9963, 0.9083], ["O", 0.2004, 0.264, 0.6925], ["Zn", 0.9023, 0.5267, 0.7085], ["O", 0.5024, 0.0033, 0.9637], ["Zr", 0.2258, 0.8032, 0.8771], ["O", 0.3356, 0.6794, 0.9601], ["O", 0.5738, 0.0077, 0.6854], ["O", 0.6509, 0.5572, 0.8522], ["Zr", 0.5475, 0.1036, 0.8878], ["Zr", 0.6688, 0.1768, 0.713], ["O", 0.7177, 0.6199, 0.6943], ["Zr", 0.5834, 0.8525, 0.7695], ["Zr", 0.5541, 0.5495, 0.724], ["Zr", 0.6393, 0.4648, 0.6623], ["O", 0.2624, 0.2086, 0.8489], ["O", 0.0185, 0.1737, 0.7394], ["Zr", 0.2523, 0.0289, 0.9287], ["O", 0.21, 0.0165, 0.6855], ["Zn", 0.0982, 0.8678, 0.7143], ["O", 0.6411, 0.0314, 0.8543], ["O", 0.1844, 0.3684, 0.9601], ["Zr", 0.3758, 0.9953, 0.665], ["Zr", 0.5023, 0.8411, 0.8357], ["O", 0.7837, 0.897, 0.7691], ["Zr", 0.2546, 0.5279, 0.9255], ["Zr", 0.1544, 0.649, 0.6629], ["Zr", 0.3143, 0.9198, 0.7713], ["Zr", 0.0325, 0.1917, 0.9388], ["Zr", 0.8619, 0.9857, 0.728], ["O", 0.6234, 0.7873, 0.8589], ["O", 0.9874, 0.507, 0.9589], ["O", 0.0818, 0.7461, 0.847], ["O", 0.8683, 0.1968, 0.9602], ["O", 0.8668, 0.7058, 0.9594], ["O", 0.3008, 0.6086, 0.6387], ["O", 0.3417, 0.1767, 0.9617], ["O", 0.4895, 0.4855, 0.6377], ["O", 0.7485, 0.3749, 0.6892], ["O", 0.6654, 0.336, 0.6359], ["Zn", 0.8321, 0.3309, 0.6536], ["O", 0.0456, 0.6923, 0.694], ["O", 0.6587, 0.2611, 0.7521], ["O", 0.1763, 0.2958, 0.6376], ["O", 0.3331, 0.7265, 0.8561], ["O", 0.8896, 0.0234, 0.9151], ["O", 0.4426, 0.6154, 0.6932], ["O", 0.5855, 0.2631, 0.8574], ["O", 0.6706, 0.3418, 0.9619], ["O", 0.893, 0.4629, 0.8511], ["O", 0.7899, 0.6486, 0.6399], ["O", 0.6777, 0.8435, 0.6386], ["Zr", 0.1257, 0.1065, 0.6588], ["O", 0.0759, 0.3412, 0.909], ["Zr", 0.3294, 0.1943, 0.7144], ["Zr", 0.0255, 0.6775, 0.9342], ["O", 0.1444, 0.7524, 0.7864], ["O", 0.1298, 0.3976, 0.8471], ["O", 0.3357, 0.448, 0.8921], ["O", 0.1712, 0.8578, 0.9597], ["O", 0.5964, 0.4733, 0.9055], ["Zr", 0.0389, 0.3217, 0.713], ["Zn", 0.8418, 0.3527, 0.7674], ["Zn", 0.8433, 0.7517, 0.7666], ["O", 0.0011, 0.0111, 0.9621], ["O", 0.7228, 0.2879, 0.9039], ["O", 0.6982, 0.8528, 0.6978], ["O", 0.4343, 0.1794, 0.9106], ["O", 0.4663, 0.3934, 0.689], ["O", 0.9726, 0.9561, 0.6351], ["Zr", 0.7624, 0.9687, 0.8805], ["O", 0.4123, 0.8586, 0.7433], ["O", 0.9615, 0.4275, 0.7347], ["Zr", 0.9999, 0.6255, 0.8148], ["O", 0.8307, 0.1728, 0.6365], ["Zr", 0.1677, 0.2724, 0.8759], ["Zr", 0.4892, 0.8614, 0.9377], ["Zr", 0.8043, 0.8163, 0.6661], ["O", 0.9421, 0.8521, 0.7346], ["O", 0.1089, 0.8574, 0.9061], ["O", 0.3875, 0.1025, 0.7936], ["O", 0.8559, 0.2019, 0.6963]]}, "definitions": "The barrier for holes is the channel's valence edge less the insulator's, and that for electrons is the insulator's conduction edge less the channel's. By our own rule, the glass's valence edge passes over one filled level for every 20 anions, which in oxides usually puts it 0.2 to 0.7 eV under the highest, and with nitrogen can put it further. Its conduction edge passes over up to as many empty levels that are spread over fewer than ten atoms.", "run_times": ["r²SCAN and HSE06 on the channel's crystal (4 atoms): 11 s on 16 vCPUs (Intel Xeon).", "melt, quench and vibrations of the glass with PET-MAD, 6 runs (98 atoms): 1,277 to 1,939 s each on 4 vCPUs (AMD EPYC).", "r²SCAN relaxation of the glass in the DFT code, 6 runs (98 atoms): 162 to 649 s each on 16 vCPUs (Intel Xeon).", "levels of the glass in the DFT code, once with HSE06 and twice with dielectric-dependent PBE0, 6 runs (98 atoms): 333 to 477 s each on 16 vCPUs (Intel Xeon).", "melt and quench of the insulator on the channel with PET-MAD, 10 runs (289 atoms): 684 to 1,888 s each on 16 vCPUs (AMD EPYC, Intel Xeon).", "r²SCAN relaxation of the stack in the DFT code, 10 runs (379 atoms): 549 to 1,108 s each on 16 vCPUs (Intel Xeon)."]}